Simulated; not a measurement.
{"fragment": "CH2CC", "formula": "C3H2", "face": "HfN(100)", "about": "Part of a network of reactions for the thermal atomic layer deposition of HfN on itself. The slab was cut from the crystal at rev-vdW-DF2's lattice (a = 4.529 Å), and is 6.9 Å thick, with its lowest 50% of atoms held and Hf and N outermost. In rev-vdW-DF2 it had the lowest surface energy of 6 endings with the film's own formula, of 6 low-index faces that aren't polar, each in its smallest cell. In rev-vdW-DF2's tests of this slab with Cl, CO and an adatom, a finer k-mesh than the energies' moved an energy of adsorption by up to 0.02 eV (1.1%), a wider cell (where the site was the same) by 0.01 eV (0.6%), and more held layers by 0.07 eV (3.0%), where the percentages are of those energies' mean size. Its low work function can bring the program's warning of density in the vacuum, but 7.5 Å more vacuum moved the energies of NH₃, NH₂ and Br by at most 0.001 eV (0.1% of their binding). Vibrations are taken on a rigid slab, so by the reduced mass the stretch of a bond to one of its N, other than H's, can be a quarter or more too low.", "method": "Plane-wave PAW DFT. rev-vdW-DF2 made the structures and vibrations, from starts that learned potentials proposed, and r²SCAN+rVV10, optB88-vdW and RPBE are single points on those structures. optB88-vdW is close kin to rev-vdW-DF2, so their agreement shows little, and RPBE has no dispersion, so it binds large fragments too weakly. A star marks what is adsorbed. Each fragment is alone in its cell on a clean face, where a film that grows is crowded and rough. Energies are electronic, with no zero-point energy unless they say so. The slab is Hf40N40, with its lowest 40 atoms held, in a cell of 1.03 nm² by 22.5 Å, with a dipole correction. Its k-mesh is 2×2 shifted for structures and 3×3 for energies, which are extrapolated from a Gaussian smearing of 0.2 eV. Each energy had a search for lower electronic states. rev-vdW-DF2's also tested for a magnet, and the other methods have spin only where it found one. Free molecules and solids were relaxed in rev-vdW-DF2 too, in cells and meshes of their own, and each method has one cutoff for them and the slab. Atoms count as bonded within 1.22 times the sum of their covalent radii plus 0.1 Å, and hollows of different stacking aren't told apart. Wavenumbers are with the slab held still, so by the reduced mass the stretch of a bond to one of its atoms is too low, by up to about half where that atom is much the lighter.", "search": "The learned potential PET-MAD relaxed 112 starts, which were made by docking it at random sites. It then tried 64 changes to the lowest. Another learned potential relaxed 144 more starts. DFT relaxed 3 of the proposed structures.", "known_errors": ["Against 9 binding energies of H, O and small molecules on Ru, Rh and Ir, derived from measurements, the mean absolute error was 0.33 eV (29% of the mean size) in rev-vdW-DF2, 0.49 (43%) in r²SCAN+rVV10, 0.33 (29%) in optB88-vdW and 0.29 (25%) in RPBE. In rev-vdW-DF2, all of them were too strong. RPBE's error is mostly that of NH₃ and two alkanes, which it binds too weakly or not at all. In rev-vdW-DF2, 7 differences between them of over 0.2 eV (0.61 on average) were 25% off, and 100% had the right sign. So rev-vdW-DF2 missed our pass mark (0.2 eV and 25%, with differences under 50% off and 85% right in sign). Trends between faces are barely tested. No measured case had a halogen, a precursor or a large ligand, or was on Mo or a compound.", "A random 75 early fragments were searched again, about three times as hard and from another seed. In rev-vdW-DF2 that found a state over 0.1 eV lower (3% of a mean formation energy) in 6 of them, by at most 0.8 eV. The larger ones among them had had about 50 to 65 starts on PET-MAD, where later ones have 112."], "formation_energy_eV": {"reaction": "3 CH4(g) → CH2CC* + 5 H2(g)", "rev-vdW-DF2": 3.85, "r²SCAN+rVV10": 3.93, "optB88-vdW": 3.6, "RPBE": 4.52, "range": "0.92 eV, 23% of their mean size (0.33 eV without RPBE)", "signs": "agree"}, "in_rev-vdW-DF2": {"bonded": "C to 2 Hf; C to 1 Hf (×2)", "bonds_to_the_slab_Å": {"C1–Hf(s)": [2.25, 2.52], "C2–Hf(s)": [2.36], "C3–Hf(s)": [2.42]}, "own_bonds_Å": {"C1–C2": 1.26, "C2–C3": 1.4, "C3–H4": 1.1, "C3–H5": 1.1}, "bader_charge_e": -1.2, "bader_charges_e": {"C1": -0.44, "C2": -0.54, "C3": -0.24, "H4": 0.01, "H5": 0.01}, "work_function_eV": {"clean": 2.87, "with_it": 3.44}, "d_band_centre_of_the_bonded_atoms_when_clean_eV": 1.44, "largest_move_of_a_slab_atom_Å": 0.41, "wavenumbers_cm-1": "106 163 189 285 373 389 565 574 793 1025 1066 1405 1912 2960 3014", "poses_and_their_eV_above_it_on_the_structures_mesh": [["C to 2 Hf; C to 1 Hf (×2)", 0.0], ["C to 1 Hf (×3)", 0.03], ["C to 2 Hf; C to 1 Hf (×2)", 0.17]], "structure_Å": "C1 0.00 0.00 1.94; C2 1.07 0.36 2.50; C3 2.40 0.80 2.61; H4 3.15 0.09 2.97; H5 2.57 1.82 2.97; Hf(s) 1.80 0.60 0.27; Hf(s) -1.16 -0.39 0.05"}, "run_times": ["a search for a fragment's poses with the learned potential PET-MAD (85 atoms): 541 s on 16 vCPUs (Intel Xeon).", "relaxations with a learned potential, and not DFT (85 atoms): 9 s on one shared H100.", "rev-vdW-DF2 relaxation of a slab, 4 runs (80 to 85 atoms): 41 to 141 s each on 16 vCPUs (AMD EPYC).", "rev-vdW-DF2 single point on a slab, with a search for lower electronic states, 4 runs (80 to 85 atoms): 29 to 510 s each on 16 vCPUs (AMD EPYC, Intel Xeon).", "r²SCAN+rVV10 single point on a slab, with a search for lower electronic states, 2 runs (80 to 85 atoms): 399 to 595 s each on 16 vCPUs (Intel Xeon).", "optB88-vdW single point on a slab, with a search for lower electronic states, 2 runs (80 to 85 atoms): 84 to 164 s each on 16 vCPUs (AMD EPYC, Intel Xeon).", "RPBE single point on a slab, with a search for lower electronic states, 2 runs (80 to 85 atoms): 51 to 64 s each on 16 vCPUs (AMD EPYC).", "rev-vdW-DF2 force constants of an adsorbate by finite differences in the DFT code (85 atoms): 995 s on 16 vCPUs (Intel Xeon)."]}